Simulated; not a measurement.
{"series": "Al(Me-amd)(CH3)* → Al(CH3)* + Me-amd* (Me-amd is N,N'-dimethylacetamidinate, C4H9N2), on the clean faces of conductors", "what_changes": "the face", "about": "These values are gathered from the members' own records, and the series may have further members that aren't given here. A pair of members is compared in the methods that have both. The methods disagree on it if two put it in opposite orders, each by more than any stated margin, and it's otherwise too close to tell if one is within that margin. Signs are counted likewise. A percentage is null where the mean size is within the margin. Agreement between methods doesn't show that they're right.", "quantities": [{"quantity": "the reaction's energy, in eV", "methods_and_checks": ["Plane-wave PAW DFT. rev-vdW-DF2 made the structures and vibrations, from starts that learned potentials proposed, and r²SCAN+rVV10, optB88-vdW and RPBE are single points on those structures. optB88-vdW is close kin to rev-vdW-DF2, so their agreement shows little, and RPBE has no dispersion, so it binds large fragments too weakly. A star marks what is adsorbed. Each fragment is alone in its cell on a clean face, where a film that grows is crowded and rough. Energies are electronic, with no zero-point energy unless they say so. Against 9 binding energies of H, O and small molecules on Ru, Rh and Ir, derived from measurements, the mean absolute error was 0.33 eV (29% of the mean size) in rev-vdW-DF2, 0.49 (43%) in r²SCAN+rVV10, 0.33 (29%) in optB88-vdW and 0.29 (25%) in RPBE. In rev-vdW-DF2, all of them were too strong. RPBE's error is mostly that of NH₃ and two alkanes, which it binds too weakly or not at all. In rev-vdW-DF2, 7 differences between them of over 0.2 eV (0.61 on average) were 25% off, and 100% had the right sign. So rev-vdW-DF2 missed our pass mark (0.2 eV and 25%, with differences under 50% off and 85% right in sign). Trends between faces are barely tested. No measured case had a halogen, a precursor or a large ligand, or was on Mo or a compound. In all 26 whole reactions that were checked against tabulated enthalpies (of metal halides, carbonyls and RuO₄), all four methods put the way from the gaseous precursor to the film too far uphill, by a mean 1.6 to 1.9 eV a molecule (47% to 57% of the mean size). Their spread doesn't show this error, and how it's shared among the steps is unknown."], "members": [{"member": "Al₃Sc(111)", "rev-vdW-DF2": 0.0, "r²SCAN+rVV10": -0.08, "optB88-vdW": 0.0, "RPBE": 0.41}, {"member": "Co(0001)", "rev-vdW-DF2": 0.18, "r²SCAN+rVV10": 0.18, "optB88-vdW": 0.28, "RPBE": 0.19}, {"member": "CoAl(110)", "rev-vdW-DF2": -0.24, "r²SCAN+rVV10": -0.34, "optB88-vdW": -0.12, "RPBE": -0.23}, {"member": "Cu(111)", "rev-vdW-DF2": 0.94, "r²SCAN+rVV10": 0.82, "optB88-vdW": 1.04, "RPBE": 1.05}, {"member": "IrAl(110)", "rev-vdW-DF2": -0.04, "r²SCAN+rVV10": -0.21, "optB88-vdW": 0.18, "RPBE": 0.01}, {"member": "Ni(111)", "rev-vdW-DF2": 0.23, "r²SCAN+rVV10": 0.11, "optB88-vdW": 0.26, "RPBE": -0.1}, {"member": "NiAl(100)", "rev-vdW-DF2": -0.2, "r²SCAN+rVV10": -0.13, "optB88-vdW": -0.2, "RPBE": -0.46}, {"member": "NiAl(110)", "rev-vdW-DF2": 0.38, "r²SCAN+rVV10": 0.36, "optB88-vdW": 0.41, "RPBE": 0.29}, {"member": "Ni₂Al₃(10-11)", "rev-vdW-DF2": 0.02, "r²SCAN+rVV10": -0.04, "optB88-vdW": 0.08, "RPBE": -0.49}, {"member": "Rh(111)", "rev-vdW-DF2": 0.32, "r²SCAN+rVV10": 0.38, "optB88-vdW": 0.32, "RPBE": -0.11}, {"member": "RhAl(110)", "rev-vdW-DF2": 0.13, "r²SCAN+rVV10": 0.05, "optB88-vdW": 0.24, "RPBE": 0.17}, {"member": "Ru(0001)", "rev-vdW-DF2": 0.1, "r²SCAN+rVV10": 0.09, "optB88-vdW": 0.15, "RPBE": -0.18}, {"member": "Ru(10-11)", "rev-vdW-DF2": -0.32, "r²SCAN+rVV10": -0.37, "optB88-vdW": -0.27, "RPBE": -0.36}, {"member": "Ru(10-15)", "rev-vdW-DF2": -0.37, "r²SCAN+rVV10": -0.41, "optB88-vdW": -0.38, "RPBE": -0.57}, {"member": "RuAl(100)", "rev-vdW-DF2": 0.42, "r²SCAN+rVV10": 0.38, "optB88-vdW": 0.56, "RPBE": 0.09}, {"member": "RuAl(110)", "rev-vdW-DF2": -0.1, "r²SCAN+rVV10": -0.08, "optB88-vdW": 0.01, "RPBE": -0.15}, {"member": "η₂-CuAl(001)", "rev-vdW-DF2": 0.5, "r²SCAN+rVV10": 0.66, "optB88-vdW": 0.51, "RPBE": 0.01}, {"member": "θ-CuAl₂(001)", "rev-vdW-DF2": 0.3, "r²SCAN+rVV10": 0.23, "optB88-vdW": 0.4, "RPBE": -0.17}, {"member": "θ-CuAl₂(101)", "rev-vdW-DF2": 0.28, "r²SCAN+rVV10": 0.37, "optB88-vdW": 0.36, "RPBE": 0.14}], "agreement": {"margin": 0.05, "all methods but RPBE": {"on_each_member's_sign": {"agree": 14, "disagree": 1, "too_close_to_tell": 4}, "on_each_pair's_order": {"agree": 140, "disagree": 6, "too_close_to_tell": 25}}, "all methods": {"on_each_member's_sign": {"agree": 9, "disagree": 7, "too_close_to_tell": 3}, "on_each_pair's_order": {"agree": 104, "disagree": 39, "too_close_to_tell": 28}}, "r²SCAN+rVV10 against rev-vdW-DF2": {"on_each_member's_sign": {"agree": 15, "disagree": 0, "too_close_to_tell": 4}, "on_each_pair's_order": {"agree": 146, "disagree": 2, "too_close_to_tell": 23}, "mean_difference": -0.0295, "mean_absolute_difference_as_percent_of_the_mean_size": 26.8, "mean_absolute_difference_in_changes_between_members_as_percent_of_their_mean_size": 25.7}, "optB88-vdW against rev-vdW-DF2": {"on_each_member's_sign": {"agree": 15, "disagree": 0, "too_close_to_tell": 4}, "on_each_pair's_order": {"agree": 151, "disagree": 1, "too_close_to_tell": 19}, "mean_difference": 0.0684, "mean_absolute_difference_as_percent_of_the_mean_size": 26.0, "mean_absolute_difference_in_changes_between_members_as_percent_of_their_mean_size": 18.6}, "RPBE against rev-vdW-DF2": {"on_each_member's_sign": {"agree": 11, "disagree": 4, "too_close_to_tell": 4}, "on_each_pair's_order": {"agree": 115, "disagree": 32, "too_close_to_tell": 24}, "mean_difference": -0.157, "mean_absolute_difference_as_percent_of_the_mean_size": 83.8, "mean_absolute_difference_in_changes_between_members_as_percent_of_their_mean_size": 76.3}}}, {"quantity": "the barrier, as the rise from the reactants to the highest of them, the top and the products, in eV", "methods_and_checks": ["Plane-wave PAW DFT. rev-vdW-DF2 made the structures and vibrations, from starts that learned potentials proposed, and r²SCAN+rVV10, optB88-vdW and RPBE are single points on those structures. optB88-vdW is close kin to rev-vdW-DF2, so their agreement shows little, and RPBE has no dispersion, so it binds large fragments too weakly. A star marks what is adsorbed. Each fragment is alone in its cell on a clean face, where a film that grows is crowded and rough. Energies are electronic, with no zero-point energy unless they say so. Against 15 barriers of small molecules on Ru, Rh, Ir and NiAl, derived from measurements (three are those of functionals that match molecular beams, one of them RPBE), the mean absolute error was 0.41 eV (46% of the mean size) in rev-vdW-DF2, 0.50 (55%) in r²SCAN+rVV10, 0.35 (39%) in optB88-vdW and 0.16 (18%) in RPBE. On average rev-vdW-DF2 put the 7 from the gas 0.56 eV (77%) too low, the 5 splittings on the surface 0.29 eV (31%) too low and the 3 recombinations 0.28 eV (22%) too high. In rev-vdW-DF2, 29 differences between them of over 0.2 eV (0.87 on average) were 58% off, and 86% had the right sign. So rev-vdW-DF2 missed our pass mark (0.2 eV and 25%, with differences under 50% off and 85% right in sign). RPBE met it. Trends between faces are barely tested. No measured case had a halogen, a precursor or a large ligand, or was on Mo or a silicide. In all 26 whole reactions that were checked against tabulated enthalpies (of metal halides, carbonyls and RuO₄), all four methods put the way from the gaseous precursor to the film too far uphill, by a mean 1.6 to 1.9 eV a molecule (47% to 57% of the mean size). Their spread doesn't show this error, and how it's shared among the steps is unknown."], "members": [{"member": "Al₃Sc(111)", "note": "The reactants are still whole on both sides of this saddle, so it only changes how they're bound.", "rev-vdW-DF2": 0.36, "r²SCAN+rVV10": 0.42, "optB88-vdW": 0.37, "RPBE": 0.49}, {"member": "Co(0001)", "rev-vdW-DF2": 0.33, "r²SCAN+rVV10": 0.49, "optB88-vdW": 0.37, "RPBE": 0.41}, {"member": "CoAl(110)", "rev-vdW-DF2": 0.16, "r²SCAN+rVV10": 0.15, "optB88-vdW": 0.21, "RPBE": 0.32}, {"member": "Cu(111)", "rev-vdW-DF2": 1.05, "r²SCAN+rVV10": 0.93, "optB88-vdW": 1.15, "RPBE": 1.46}, {"member": "IrAl(110)", "note": "On a rigid slab the saddle has no imaginary mode, so its lowest one is left out of the rates.", "rev-vdW-DF2": 0.22, "r²SCAN+rVV10": 0.1, "optB88-vdW": 0.36, "RPBE": 0.44}, {"member": "Ni(111)", "rev-vdW-DF2": 0.47, "r²SCAN+rVV10": 0.34, "optB88-vdW": 0.48, "RPBE": 0.32}, {"member": "NiAl(100)", "rev-vdW-DF2": 0.7, "r²SCAN+rVV10": 0.78, "optB88-vdW": 0.76, "RPBE": 0.51}, {"member": "NiAl(110)", "rev-vdW-DF2": 0.55, "r²SCAN+rVV10": 0.48, "optB88-vdW": 0.62, "RPBE": 0.76}, {"member": "Ni₂Al₃(10-11)", "rev-vdW-DF2": 0.79, "r²SCAN+rVV10": 0.88, "optB88-vdW": 0.84, "RPBE": 0.57}, {"member": "Rh(111)", "rev-vdW-DF2": 0.43, "r²SCAN+rVV10": 0.5, "optB88-vdW": 0.41, "RPBE": 0.18}, {"member": "RhAl(110)", "rev-vdW-DF2": 0.34, "r²SCAN+rVV10": 0.29, "optB88-vdW": 0.39, "RPBE": 0.55}, {"member": "Ru(0001)", "rev-vdW-DF2": 0.38, "r²SCAN+rVV10": 0.42, "optB88-vdW": 0.36, "RPBE": 0.11}, {"member": "Ru(10-11)", "rev-vdW-DF2": 0.35, "r²SCAN+rVV10": 0.33, "optB88-vdW": 0.34, "RPBE": 0.4}, {"member": "Ru(10-15)", "note": "On the lowest proposed path DFT found no saddle, and its start relaxed straight to the products.", "rev-vdW-DF2": 0.05, "r²SCAN+rVV10": 0.08, "optB88-vdW": 0.03, "RPBE": 0.0}, {"member": "RuAl(100)", "rev-vdW-DF2": 0.66, "r²SCAN+rVV10": 0.72, "optB88-vdW": 0.72, "RPBE": 0.45}, {"member": "RuAl(110)", "r²SCAN+rVV10": 0.23, "optB88-vdW": 0.35, "RPBE": 0.7}, {"member": "η₂-CuAl(001)", "note": "On a rigid slab the saddle has no imaginary mode, so its lowest one is left out of the rates.", "rev-vdW-DF2": 1.02, "r²SCAN+rVV10": 1.12, "optB88-vdW": 1.04, "RPBE": 0.78}, {"member": "θ-CuAl₂(001)", "rev-vdW-DF2": 0.54, "r²SCAN+rVV10": 0.55, "optB88-vdW": 0.59, "RPBE": 0.29}, {"member": "θ-CuAl₂(101)", "rev-vdW-DF2": 0.45, "r²SCAN+rVV10": 0.56, "optB88-vdW": 0.53, "RPBE": 0.65}]}]}